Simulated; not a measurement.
{"formula": "Cs2SnIBr3", "space_group": "I4mm", "property": "Mössbauer parameters", "of": {"nucleus": "119Sn"}, "method": {"name": "r²SCAN+rVV10", "program": "dft", "known_error": "In our tests its isomer shifts missed 27 measured ones by 0.12 mm/s on average, and its splittings were typically a quarter off, and too large for tin(II)."}, "notes": ["The parameters are for atoms at rest. Velocities are for the γ ray of 23.87 keV. The splitting has the sign of eQVzz, for the excited level's tabulated quadrupole moment Q of −132 mb (Stone, IAEA, INDC(NDS)-0833, 2021).", "The isomer shift is against CaSnO₃ or SnO₂, from the density at the nucleus by a straight line that is fitted to the measured shifts of 27 sites. How well it ranks similar crystals hasn't been tested.", "Spin–orbit coupling is left out, which can move the gradients at and beside Sn and I. In our tests it moved some heavy elements' by next to nothing, and Bi's in Bi₂Se₃ by over half.", "The remaining notes are on the crystal's structure and ground state.", "The gap of a halide in r²SCAN+rVV10 is typically 25 to 35% too narrow, by our tests.", "With spin–orbit coupling a gap in r²SCAN+rVV10 is usually too narrow, so it needn't be nearer the real one than the gap without."], "values": {"sites": {"Sn": {"isomer_shift_mm_per_s": 4.04, "quadrupole_splitting_mm_per_s": 0.07, "Vzz_1e21_V_per_m2": -0.82, "asymmetry": 0, "Vzz_axis": "along c (along its bonds to Br and I)"}}}, "structure": {"cell": {"a": 5.752, "c": 18.494}, "sites": [["Cs", "2a", 0, 0, 0], ["Cs", "2a", 0, 0, 0.2721], ["Sn", "2a", 0, 0, 0.6259], ["I", "2a", 0, 0, 0.7999], ["Br", "2a", 0, 0, 0.4697], ["Br", "4b", 0, 0.5, 0.1304]], "relaxed_in": "r²SCAN+rVV10", "starting_structure": "a calculated one from the Open Quantum Materials Database"}, "ground_state": {"method": "r²SCAN+rVV10", "program": "dft", "energy_above_hull_meV_per_atom": 12, "magnetic_order": "none"}, "notes_on_the_results": {"notes": ["By Löwdin's projections, Sn's valence shell holds 1.90 s and 1.58 p electrons, of which the p orbital along the axis of Vzz holds 0.54 electrons, and the two across it 0.52 each on average. These counts move charge from anions to cations, so they compare only between sites with like neighbours, and to about 0.03 electron. In our tests an imbalance of under 0.2 electron followed the gradient poorly. In a few test crystals an s electron was worth about +3.6 mm/s of shift, and a p electron −0.4."]}, "run_times": {"this_property": ["r²SCAN+rVV10 single point with electric field gradients (7 atoms, 147 k-points): 27 s on 4 vCPUs (Intel Xeon).", "r²SCAN+rVV10 single point (7 atoms, 147 k-points): 35 s on 4 vCPUs (Intel Xeon).", "Together these used 4.1 vCPU-minutes."]}}